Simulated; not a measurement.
{"formula": "(N2H6)(HPO3F)2", "space_group": "C2/c", "property": "band gap", "method": {"name": "HSE06, without phonons or spin–orbit coupling, but for the values that name the coupling", "program": "dft", "known_error": "In our tests on crystals of molecules or rare-gas atoms, HSE06's gap was 2 to 4.6 eV narrower than our G₀W₀'s and 3.8 narrower than one measured band gap, though 0.3 above one edge of absorption."}, "notes": ["Coordinates of k are in the reciprocal axes of the conventional cell."], "values": {"band_gap_eV": 7.72, "gap_type": "indirect", "valence_top_at": "zone-boundary point k = (0.5, 0.5, 0)", "conduction_bottom_at": "Γ", "least_direct_gap_eV": 7.81, "least_direct_gap_at": "Γ", "band_gap_with_spin_orbit_eV": 7.72}, "structure": {"cell": {"a": 13.726, "b": 6.985, "c": 7.958, "beta": 95.73}, "sites": [["N", "8f", 0.0526, 0.1638, 0.2567], ["H", "8f", 0.0765, 0.294, 0.2098], ["H", "8f", 0.0774, 0.0484, 0.1864], ["H", "8f", 0.0797, 0.1499, 0.3856], ["H", "8f", 0.1134, 0.378, 0.9551], ["P", "8f", 0.1385, 0.3107, 0.6889], ["O", "8f", 0.1118, 0.1371, 0.5838], ["O", "8f", 0.1046, 0.4987, 0.1196], ["O", "8f", 0.1107, 0.2711, 0.8702], ["F", "8f", 0.2535, 0.3199, 0.712]], "relaxed_in": "r²SCAN+rVV10", "starting_structure": "a measured one from the Crystallography Open Database"}, "ground_state": {"method": "r²SCAN+rVV10", "program": "dft", "energy_above_hull_meV_per_atom": 63, "band_gap_eV": 6.4, "magnetic_order": "none"}, "notes_on_the_results": {"notes": ["Spin–orbit coupling doesn't change the gap in r²SCAN on this structure, and so is taken not to change HSE06's."]}, "run_times": {"this_property": ["HSE06 single point with band energies (40 atoms, 18 k-points, bands at 5 k-points): 19 s on 16 vCPUs (AMD EPYC).", "r²SCAN single point (40 atoms, 30 k-points): 10 s on 4 vCPUs (AMD EPYC).", "r²SCAN single point (40 atoms, 120 k-points): 12 s on 16 vCPUs (AMD EPYC).", "r²SCAN single point with band energies, 2 runs (40 atoms, 30 k-points): 11 s (bands at 65 k-points) and 11 s (bands at 38 k-points) on 16 vCPUs.", "r²SCAN+SOC single point with band energies (40 atoms, 30 k-points, with a search for the band edges over many further k-points): 19 s on 16 vCPUs (AMD EPYC).", "Together these used 20 vCPU-minutes.", "Of these, the runs added for a study of the band edges with spin–orbit coupling (methods run: r²SCAN, r²SCAN+SOC) used 15 vCPU-minutes.", "A calculation may also rest on runs that weren't added for it."]}}